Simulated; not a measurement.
{"material": "amorphous Si₅₈C₁₉H₁₆O₇ at 2.457 g/cm³", "nominal_atomic_percent": {"C": 19.0, "H": 16.0, "O": 7.0, "Si": 58.0}, "how_its_cells_were_made": "Learned potentials (NEPs) cooled 6 melts of about 114 atoms (starting temperature 3000 to 3300 K) at 6.7 to 7.3 K/ps, at the stated density. Of several coolings of each, the amorphous one of lowest energy was annealed by the learned potential PET-MAD. The amorphous ones were 4 from the NEP fitted to PBEsol. VASP, in r²SCAN+rVV10 without spin, then relaxed each glass's atoms at 0 K. Springs hindered gas molecules from forming while it was hot, and O from bonding to C or H. The density is an input. So fast a quench leaves far more dangling bonds than a real film has, and the composition may really crystallise or unmix.", "cell": "Number 1 of 4. One cell's values scatter about the glass's.", "atoms_in_the_cell": {"C": 22, "H": 18, "O": 8, "Si": 66}, "structure": {"method": "A learned potential's quench, last relaxed in r²SCAN+rVV10 by our DFT code.", "cubic_cell_side_angstrom": 11.523, "positions_angstrom": {"C": [[1.12, 8.73, 0.35], [11.03, 3.53, 1.38], [9.66, 1.52, 3.44], [0.94, 9.08, 6.93], [2.76, 10.99, 5.37], [8.42, 10.91, 1.65], [4.2, 1.71, 4.01], [1.42, 1.59, 3.32], [1.36, 8.85, 3.7], [11.46, 6.59, 2.17], [1.12, 6.4, 8.36], [3.03, 10.74, 2.13], [10.75, 8.86, 9.39], [1.47, 1.19, 0.29], [9.4, 8.81, 6.5], [7.94, 10.96, 4.73], [11.16, 11.01, 4.97], [1.2, 3.93, 10.4], [9.67, 8.72, 3.5], [10.64, 6.23, 10.84], [11.39, 6.71, 5.37], [11.39, 10.86, 1.96]], "H": [[9.94, 1.77, 8.48], [7.43, 5.43, 8.29], [4.82, 1.84, 8.67], [2.37, 4.01, 7.87], [2.37, 1.7, 7.22], [8.25, 6.77, 9.52], [2.43, 2.9, 5.72], [0.61, 1.45, 9.22], [7.23, 8.08, 8.03], [6.18, 6.96, 6.3], [3.66, 11.25, 11.0], [6.32, 0.08, 10.9], [0.11, 3.88, 5.65], [8.07, 7.37, 0.22], [8.83, 3.83, 7.92], [0.59, 1.38, 6.81], [2.93, 1.98, 9.61], [5.57, 3.37, 2.26]], "O": [[6.71, 1.23, 2.76], [9.94, 8.73, 0.66], [11.36, 3.85, 8.01], [9.99, 6.51, 7.94], [9.89, 3.59, 10.21], [10.51, 11.15, 7.65], [4.4, 1.43, 1.19], [8.74, 5.82, 5.76]], "Si": [[9.43, 9.65, 10.52], [2.39, 5.02, 3.77], [9.8, 6.92, 6.36], [2.91, 0.35, 3.69], [5.59, 6.02, 1.15], [1.77, 6.02, 1.76], [1.17, 9.97, 5.25], [7.34, 8.67, 10.94], [7.65, 9.21, 7.15], [11.06, 4.31, 11.16], [9.43, 2.2, 5.27], [1.17, 2.5, 1.61], [4.16, 9.62, 5.57], [7.7, 8.22, 3.35], [5.49, 6.0, 5.39], [4.59, 8.0, 0.41], [2.61, 2.78, 4.25], [5.39, 1.81, 5.54], [8.73, 6.24, 10.81], [5.25, 1.95, 2.51], [0.2, 4.97, 4.65], [2.82, 0.3, 7.09], [9.42, 2.58, 1.88], [2.71, 6.98, 9.18], [2.29, 4.18, 0.43], [7.59, 0.91, 5.88], [8.34, 4.28, 5.2], [1.21, 4.55, 8.62], [3.17, 0.41, 0.71], [11.44, 0.09, 0.2], [3.2, 8.24, 3.91], [6.64, 9.59, 5.05], [9.56, 9.93, 4.94], [9.08, 0.68, 0.31], [1.24, 7.21, 6.63], [11.19, 7.51, 0.61], [1.55, 2.08, 10.18], [4.99, 0.77, 7.63], [4.55, 4.39, 11.36], [10.74, 9.5, 7.62], [11.35, 7.7, 3.72], [6.19, 3.91, 6.13], [4.48, 9.47, 2.2], [0.64, 9.79, 10.33], [10.89, 0.67, 6.4], [7.42, 4.74, 0.38], [8.12, 0.43, 3.15], [7.19, 11.46, 8.02], [1.38, 9.76, 2.03], [6.58, 6.15, 3.26], [6.29, 4.48, 8.38], [11.02, 6.99, 9.14], [1.99, 10.02, 8.31], [8.28, 4.51, 2.78], [3.92, 8.79, 8.06], [11.29, 0.56, 3.43], [2.44, 7.46, 0.03], [6.96, 9.65, 1.59], [7.35, 0.96, 10.24], [6.43, 3.21, 10.39], [4.69, 5.79, 9.47], [10.59, 4.95, 2.6], [9.98, 3.24, 8.61], [5.42, 8.06, 9.77], [9.86, 9.81, 2.01], [3.21, 6.46, 5.35]]}}, "density": {"method": "It's an input.", "g_per_cm3": 2.46}, "pressure": {"method": "The static pressure at that density, in r²SCAN+rVV10 by our DFT code.", "known_error": "It was within 1.5 GPa of VASP's in 19 films. It depends on the quench, and isn't a prediction of a deposited film's stress.", "gpa": -1.5}, "thermal_conductivity": {"method": "Calculated by the harmonic theory of Allen and Feldman, in r²SCAN+rVV10 without spin, by our plane-wave PAW DFT code. That relaxed the cell's atoms again at its volume, to 0.003 eV/Å, and found its force constants by perturbation theory, at 500 eV and the k-point (¼, ¼, ¼). They were interpolated to 4×4×4 wavevectors. The long-ranged forces of the Born charges are left out in this cell, where the filled and empty levels at that k-point, which may be a defect's, lie within 0.5 eV, and the levels there are smeared by 0.05 eV. A mode's diffusivity sums its couplings to the others by the heat flux, and we gave that sum's delta function a Gaussian's standard deviation of 1.3 meV, which is four spacings of the lower half of the modes. The modes have Bose–Einstein statistics, and the structure is frozen at every temperature. Anharmonicity, the long free paths of sound waves, any electrons' heat and a film's interfaces are left out.", "known_error": "It failed its check, and can read far too low. For 17 films of silicon nitride, silicon and carbon at room temperature, it gave a median 0.7 of the measured value, and 0.4 to 1.0 for eight in ten. It told them apart no better than one constant does. Hydrogenated silicon came out at a third of the measured value, and a bulk diamond-like carbon at under a tenth. Three carbon films read 0.8 to 1.5 at room temperature, and 0.4 to 0.9 at 100 K.", "cautions": ["Some of these results are doubtful; see the notes after them."], "at_300_k_w_per_m_k": 0.71, "along_x_y_and_z_at_300_k_w_per_m_k": [0.734, 0.684, 0.712], "by_temperature_w_per_m_k": {"100 K": 0.357, "150 K": 0.506, "200 K": 0.603, "250 K": 0.667, "300 K": 0.71, "400 K": 0.763, "500 K": 0.791, "600 K": 0.808}, "notes_on_the_results": {"cautions": ["In this cell, halving or doubling the Gaussian changes the value at 100 K by 16%."]}}, "notes_on_the_results": {"remarks": ["2 of the 6 melts ended with crystallites or stacked layers, and are left out."]}, "run_times": ["r²SCAN+rVV10 relaxation, perturbation theory and Allen–Feldman sums in our DFT code (114 atoms): 664 s on 16 vCPUs (AMD EPYC)."]}